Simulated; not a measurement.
{"film": "amorphous In–Ga oxide (In:Ga = 2:1)", "defect": "one H in an oxygen vacancy", "method": "Plane-wave PAW DFT in VASP 6.6.1, with the potentials In_d, Ga_d_GW, Zn, O and H, at 450 eV, in a periodic amorphous cell of about 72 metal atoms, made self-consistent at the one k-point (¼, ¼, ¼). Each run begins with a rough one in PBEsol, which in a charged cell gives a BRMIX warning, as it starts from neutral atoms. Every run is a single point at a structure that r²SCAN relaxed in our DFT code, in a cell that a learned potential had quenched. A defect's structure is a minimum from a search about one site. It needn't be the lowest there, nor its charge the stable one. The cell has one defect for about 100 O, and a uniform background cancels any charge. Its O are matched to the perfect film's by the least movement, which also names any vacant site, and a distance from the defect is from the nearest of that site and its H. r²SCAN and LAK are meta-GGAs, and HSE06 is a screened hybrid. A quadrupole coupling, as NMR sees it, is C_Q = eQV_zz/h, where V_zz is the largest principal value in size of the electric field gradient at the nucleus, with the atoms at rest and no spin. η is that tensor's asymmetry, from 0 to 1, and near 1 the sign of C_Q means little. Q is 2.85783 for ²H, −25.58 for ¹⁷O, 772 for ¹¹⁵In, 107 for ⁷¹Ga and 122 for ⁶⁷Zn, in mb (Pyykkö, Mol. Phys. 116, 1328, 2018), the last good to 8%. The cores are frozen, so their polarisation is left out. The atoms described are any H, any hydroxyl's O, the nearest metal to any H on metal and, where electrons are trapped, the nearby metal or pair of metals whose spheres gain most s electrons in r²SCAN. Beside an H, those must also match the metals that hold the electrons in our DFT code. If that leaves no O or no metal, the most changed one is added, which is that within 4 Å whose 1s level the defect moves most, up or down. In, Ga and Zn count as bonded to O within 2.65, 2.35 and 2.5 Å, and to H within 2.45, 2.2 and 2.25, and H to O within 1.3.", "film's_making": "The film is modelled by 8 cubic, periodic and stoichiometric cells of 180 atoms, with no surface and no hydrogen of their own. A learned potential cooled each from a melt, at 10 K/ps from 1,900 to 700 K, at no pressure. r²SCAN relaxed the cells to zero pressure, though a cube keeps a shear stress of about 1 GPa, and aged them: it put a vacancy (neutral, and +2) or a proton at each O, or a hydride beside each metal atom, relaxed, undid that and relaxed again, and kept any form that was over 0.04 eV lower with no O–O or metal–metal bond. A wider search can still find lower ones. A sputtered or ALD film isn't made so, and its structure may differ.", "known_errors": "Against PySCF's r²SCAN with all electrons in 11 small molecules, the gradients at In, Ga and Zn were on average 10 to 12% too small with the usual potentials, and 2 to 4% with semicore ones, which free the next s and p shells. With either they were about 4% too small at O, and 3% too large at H. In four cells of amorphous InGaZnO₄, semicore potentials raised In's by 10%, Ga's by 9% and Zn's by 4%. No value here is corrected for that. In five defects' cells with the usual potentials, a cutoff of 600 eV or four k-points moved an element's in r²SCAN by under 1% on average. No larger cell was tried, and no second code has repeated a film.", "lab_check": "Against seven measured couplings of Zn, Ga and O in crystalline oxides and hydroxides, r²SCAN's median miss was 20%, which misses our bar of 15%, LAK's 20% and HSE06's 18%. r²SCAN's were 20 to 26% too small at three Ga, 43% at the one Zn, and up to 17% too large at three O. With semicore potentials, which we tried afterwards, its median miss was 18%. We found none at In or H, or in a film.", "series": "Quadrupole couplings: single H atoms in oxygen vacancies in amorphous In–Ga oxide (In:Ga = 2:1)", "cell": {"name": "cell 8, site 99", "atoms_with_no_defect": "In48 Ga24 O108", "side_Å": 13.11, "film's_density_g/cm³": 6.44}, "charge": "+1", "hydrogen_is": "H on metal", "metals_about_the_vacant_site_in_the_perfect_film": "In2Ga2", "atoms_within_4_Å_of_the_defect_or_described_below,_by_their_numbers_in_this_cell,_xyz_in_Å": "the vacant site: -0.46 0.09 -0.19; H 179: 0.00 0.00 0.00; Ga 62: 0.81 -0.97 0.92; In 27: -1.44 -1.09 -1.25; O 86: -2.32 0.55 -0.25; In 16: -1.11 1.95 0.61; O 120: -0.08 -0.07 -2.67; O 94: 2.19 1.10 -0.81; O 127: -0.09 2.53 -1.09; O 173: -0.38 -2.28 1.43; O 140: 2.36 -1.53 0.15; Ga 60: 1.03 1.43 -2.23; O 78: 0.90 -0.35 2.71; O 176: 0.75 2.34 1.59; O 111: -0.10 -2.79 -1.42; Ga 48: 2.16 2.49 0.40; O 174: -1.59 1.45 2.72; O 119: -2.71 -2.58 -0.27; Ga 51: 0.38 1.64 3.32; O 122: -3.20 -1.10 -2.44; In 2: -3.88 0.77 -1.70; In 33: 3.43 -0.43 -1.59; In 46: 1.96 -3.29 -1.03", "about_this_form": ["The film doesn't go back once this defect is undone, so its changes include a lasting rearrangement."], "nuclei": [{"nucleus": "²H of atom 179", "is": "an H on metal", "neighbours_(and_how_many_O_each_metal_has)": "Ga at 1.57 Å (3 O), In at 2.19 Å (5 O), In at 2.32 Å (5 O); nearest O at 2.40 and 2.58 Å", "C_Q_MHz": {"r²SCAN": 0.073, "LAK": 0.076, "HSE06": 0.073}, "η": {"r²SCAN": 0.32, "LAK": 0.32, "HSE06": 0.34}}, {"nucleus": "¹⁷O of atom 119", "is": "the most changed O within 4 Å", "neighbours_(and_how_many_O_each_metal_has)": "Ga at 1.92 Å (6 O), In at 2.19 Å (5 O), In at 2.22 Å (6 O), In at 2.27 Å (6 O)", "from_the_defect_Å": 3.49, "in_the_perfect_film": "Ga at 1.87 Å (5 O), In at 2.17 Å (6 O), In at 2.28 Å (6 O), In at 2.41 Å (6 O)", "moved_from_there_Å": 0.24, "in_the_perfect_film_in_r²SCAN": {"C_Q_MHz": 1.86, "η": 0.8}, "C_Q_MHz": {"r²SCAN": -1.34, "LAK": -1.31, "HSE06": -1.4}, "η": {"r²SCAN": 0.8, "LAK": 0.76, "HSE06": 0.86}}, {"nucleus": "⁷¹Ga of atom 62", "is": "the nearest metal to an H on metal", "neighbours": "O at 1.82, 1.84 and 1.90 Å; H at 1.57 Å; nearest metal In at 3.04 Å", "from_the_defect_Å": 1.57, "in_the_perfect_film": "O at 1.82, 1.85, 1.85 and 1.91 Å; nearest metal In at 3.08 Å", "moved_from_there_Å": 0.18, "in_the_perfect_film_in_r²SCAN": {"C_Q_MHz": 17.3, "η": 0.82}, "C_Q_MHz": {"r²SCAN": 18.8, "LAK": 18.8, "HSE06": 19.3}, "η": {"r²SCAN": 0.29, "LAK": 0.31, "HSE06": 0.32}}], "other_atoms_within_4_Å": {"columns": "the atom (and its neighbours), its distance from the defect in Å, C_Q in MHz in the perfect film in r²SCAN, the same here in r²SCAN, LAK and HSE06, and η here in r²SCAN", "rows": ["In 27 (5 O and 1 H, was 6 O) 1.86 -225 149 147 157 0.70", "O 86 (In3, was In3Ga) 1.91 -2.64 4.30 -3.91 4.59 0.95", "In 16 (5 O and 1 H, was 6 O) 2.12 170 280 278 293 0.46", "O 120 (In2Ga2) 2.51 -2.42 1.06 1.05 1.08 0.73", "O 94 (InGa2) 2.58 6.26 5.38 5.08 5.54 0.31", "O 127 (In2Ga) 2.63 3.96 5.04 4.69 5.27 0.04", "O 173 (In2Ga) 2.72 5.34 4.89 4.53 5.15 0.05", "O 140 (In3Ga, was In2Ga) 2.82 -3.72 -3.29 -3.17 -3.41 0.63", "Ga 60 (5 O) 2.84 21.4 -17.9 -18.1 18.7 1.00", "O 78 (In2Ga2) 2.88 1.57 1.54 -1.50 1.57 0.96", "O 176 (InGa2) 2.93 -4.89 4.70 4.38 4.88 0.89", "O 111 (In3Ga) 3.14 2.81 3.28 3.21 3.33 0.75", "Ga 48 (4 O) 3.32 -13.9 19.4 19.6 20.1 0.68", "O 174 (In2Ga2) 3.41 -3.61 -3.11 -2.96 -3.23 0.45", "Ga 51 (6 O) 3.72 -26.3 23.6 23.9 24.3 0.61", "O 122 (In3Ga, was In3) 3.74 4.64 1.64 1.51 1.77 0.77", "In 2 (6 O, was 5 O) 3.80 146 46 45 49 0.32", "In 33 (6 O) 3.80 175 214 213 224 0.15", "In 46 (6 O) 3.96 -121 140 140 150 0.39"]}, "run_times": ["r²SCAN ground state, with core levels and field gradients, in VASP, 2 runs (180 atoms): 670 to 762 s each on 16 vCPUs (AMD EPYC, Intel Xeon).", "LAK ground state, with core levels and field gradients, in VASP (180 atoms): 853 s on 16 vCPUs (AMD EPYC).", "HSE06 ground state, with core levels and field gradients, in VASP (180 atoms): 3,169 s on 16 vCPUs (AMD EPYC)."]}